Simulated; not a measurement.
{"material": "amorphous SiO₂/largely crystalline HfO₂ with an oxide layer of 75% Tb and 25% Pr", "family": "dipole layers between amorphous silica and largely crystalline hafnia", "design": {"dopant": "Pr", "codopant": "Tb", "share": 75}, "added_cations_1e14_per_cm2": {"Pr": 1.81, "Tb": 5.44}, "method": "Learned potentials made this structure. NEP89 quenched the two films, and PET-MAD relaxed them, and then, with every mass set to 25 u, melted the middle of the stack at 5000 K, held it at 3200 K for 4.5 ps, cooled it to 1400 K in 9 ps and then to 100 K, and relaxed it. r²SCAN in our DFT code at 500 eV (PAW, Γ point, dipole correction) then relaxed it for up to 12 steps, towards 0.12 eV/Å. Atoms tagged 0 stayed where the potentials put them, and those tagged 2 moved as one body. The undoped stacks' and crystalline oxides' values were calculated beforehand in our DFT code, with the same PAW files. A threshold shift is the vacuum step of a blank, which is the same stack with a layer of HfO₂, less this stack's. The learned potential is poor for open 4f shells, so it melted La in place of Pr, and only the DFT relaxation tells the two apart. There Pr is trivalent, with its 4f electrons held in the core, so their levels are left out of the gap. The learned potential is poor for open 4f shells, so it melted Y in place of Tb, and only the DFT relaxation tells the two apart. There Tb is trivalent, with its 4f electrons held in the core, so their levels are left out of the gap.", "check_against_measurements": "This method missed its check: for six elements, differences between mean shifts were 0.32 V off, where 0.25 was allowed and predicting no change gives 0.44. That supports a large change's direction, and not its size. The other quantities are unchecked. No measured shift was compared for Pr. No measured shift was compared for Tb.", "limits": "There is no silicon channel, gate metal or fixed charge, and the layer was put at the interface by hand. The potentials have no explicit long-range electrostatics. PET-MAD's energies favour large dipoles more than r²SCAN's do, so it probably exaggerates differences between layers. The slab's free faces can set its gap. The melt's height is fixed by an assumed volume for each oxide, which the added thickness mostly repeats.", "note": "This is one small glass. Its step scatters from glass to glass by 0.6 to 1.2 V, depending on the layer, so only the mean of many is a prediction. A state's shares are as our DFT code divides it among the atoms, and another division would give other shares.", "caution": "Some of these results are doubtful; see the notes after them.", "zero_of_the_shifts": "The blank only adds HfO₂ to HfO₂, which should shift nothing, yet its vacuum step lies 0.26 ± 0.05 V from that of the stack with no layer, for an unknown cause. So the zero of these shifts is unsure by about that much, and those from the blank were mostly more negative than the measured ones.", "threshold_shift_of_all_cells_V": {"mean": -0.464, "standard_error": 0.074, "cells": 128, "mean_from_the_stack_with_no_layer": -0.199}, "r2SCAN": {"vacuum_step_hafnia_less_silica_eV": -1.524, "slab_gap_eV": 4.042, "highest_filled_state_shares": {"O": 0.95, "Si": 0.03, "Hf": 0.0, "Pr": 0.01, "Tb": 0.0}, "lowest_empty_state_shares": {"O": 0.49, "Si": 0.0, "Hf": 0.43, "Pr": 0.02, "Tb": 0.05}, "threshold_shift_V": 0.433, "largest_force_left_eV_per_angstrom": 0.106, "dopants": {"Pr": {"effective_coordination_number": 4.4, "oxygen_bond_angstrom": 2.366, "share_of_its_oxygens_on_Si": 0.44, "share_of_its_oxygens_on_Hf": 0.44}, "Tb": {"effective_coordination_number": 5.61, "oxygen_bond_angstrom": 2.285, "share_of_its_oxygens_on_Si": 0.27, "share_of_its_oxygens_on_Hf": 0.77}}, "Si_O_Si_bridges": 42, "oxygens_on_one_Si": 12, "O_O_bonds": 0}, "structure_from_the_learned_potentials": {"cell_angstrom": [10.5, 10.5, 29.0], "elements": "O O O Si O O Si Si O O O O O O Si O O Si Si O O O Si O O Si Si Si Si O O O Si Si O O O O O O O O O Si O Si O O O O O O Si Si Si O Si O Si O Si O O Si O Si Si O O O O O O O Hf Hf O O O Hf O O O Hf O Hf Hf O O O O Hf O Hf O O Hf O Hf O Hf O O Hf O Hf O O O O O O Hf O O O O Hf Hf Hf O O O O O Hf O Hf O O O Hf Hf Hf O O Hf O Hf O O O O O Pr O O Pr O O O Tb Tb O O O O O Tb O Tb Tb Tb O", "tags": "01010100010011000111100111110000001010000111001100110011100000001111001121211112211112222111111121111222212212222111221122211112121121122122112111111111111111111111", "positions_angstrom": [[1.491, 1.993, 8.645], [3.262, 3.587, 10.295], [9.067, 2.102, 5.139], [4.184, 6.496, 13.948], [9.126, 8.83, 7.297], [3.502, 7.158, 12.583], [10.117, 4.784, 8.021], [3.852, 3.66, 6.308], [1.049, 8.034, 7.363], [4.989, 8.509, 9.997], [8.272, 7.332, 5.296], [5.706, 0.946, 7.866], [7.456, 1.988, 9.706], [0.73, 9.995, 8.852], [5.2, 6.271, 6.922], [8.322, 10.027, 5.101], [3.523, 3.583, 7.868], [1.626, 0.643, 9.553], [1.111, 4.162, 12.646], [1.995, 2.8, 12.561], [7.401, 7.899, 10.833], [2.605, 4.09, 5.396], [10.39, 8.672, 8.299], [1.124, 0.712, 11.123], [10.109, 3.898, 12.0], [7.206, 2.712, 11.141], [6.391, 9.141, 10.482], [9.269, 4.874, 11.002], [1.323, 4.971, 5.77], [8.034, 4.657, 5.493], [4.728, 7.453, 5.917], [4.507, 6.543, 8.37], [7.152, 0.854, 8.617], [3.943, 8.838, 6.212], [2.768, 7.208, 10.029], [4.949, 4.838, 6.218], [10.061, 4.813, 9.602], [9.481, 3.463, 7.317], [6.614, 1.457, 5.42], [8.233, 0.871, 7.398], [0.058, 4.29, 5.031], [7.187, 9.898, 9.286], [0.622, 4.36, 14.174], [3.883, 7.88, 9.04], [1.112, 4.947, 7.398], [1.286, 8.006, 5.751], [8.01, 2.05, 12.365], [3.285, 0.95, 9.565], [4.82, 10.1, 5.786], [6.773, 6.34, 7.184], [9.262, 6.349, 11.625], [9.804, 8.025, 9.67], [9.26, 3.594, 5.7], [5.319, 1.043, 6.276], [2.986, 2.593, 9.086], [2.387, 5.203, 17.783], [1.361, 1.294, 12.623], [9.29, 6.03, 7.381], [9.034, 8.709, 5.672], [0.013, 8.662, 5.023], [8.076, 6.075, 6.3], [2.578, 8.879, 5.362], [1.52, 6.485, 5.273], [8.101, 0.973, 5.775], [6.14, 10.119, 11.699], [2.24, 6.946, 11.561], [9.024, 7.883, 11.11], [1.867, 5.359, 11.837], [3.565, 8.89, 7.792], [4.25, 2.17, 5.88], [10.49, 1.451, 13.513], [5.672, 2.931, 11.469], [6.921, 5.417, 23.271], [6.995, 4.259, 20.048], [4.208, 5.654, 23.371], [2.28, 10.079, 18.56], [10.471, 5.537, 16.957], [0.773, 8.606, 18.222], [7.692, 8.208, 19.35], [4.325, 1.751, 23.41], [8.232, 0.302, 23.413], [4.626, 3.518, 18.513], [7.563, 5.469, 17.539], [9.608, 8.858, 19.611], [7.892, 2.345, 18.108], [6.99, 7.344, 22.585], [1.426, 3.61, 21.802], [5.287, 7.367, 23.804], [0.006, 3.534, 23.39], [5.672, 6.763, 19.4], [0.622, 10.321, 20.087], [8.82, 3.943, 17.051], [8.132, 4.314, 15.133], [9.721, 1.63, 19.307], [8.422, 1.36, 20.983], [3.61, 1.179, 18.863], [9.583, 9.124, 23.206], [2.038, 6.561, 20.186], [0.684, 5.387, 19.045], [4.49, 7.546, 15.139], [5.882, 1.844, 18.539], [8.049, 8.102, 23.977], [8.336, 6.227, 21.44], [9.199, 5.154, 22.965], [5.716, 2.001, 21.977], [2.687, 2.826, 18.18], [2.739, 2.161, 22.329], [4.919, 5.441, 21.556], [9.042, 10.389, 18.457], [2.354, 5.067, 22.808], [3.003, 0.043, 23.57], [8.508, 9.058, 21.496], [6.41, 3.923, 21.823], [6.724, 9.229, 14.765], [3.268, 9.638, 21.222], [2.112, 3.848, 19.896], [10.282, 6.814, 23.451], [4.198, 8.981, 23.04], [1.718, 5.022, 15.741], [5.695, 8.812, 19.212], [4.656, 3.701, 23.885], [5.516, 0.062, 23.531], [8.044, 3.341, 22.869], [6.186, 0.267, 19.822], [9.73, 6.795, 19.205], [7.652, 6.148, 19.4], [3.854, 8.846, 18.384], [9.41, 1.846, 22.747], [9.922, 2.601, 16.007], [0.231, 0.396, 23.358], [2.264, 3.059, 16.222], [8.964, 2.75, 14.158], [6.852, 0.161, 21.905], [0.001, 7.792, 16.572], [10.014, 3.7, 18.847], [2.902, 7.394, 23.266], [1.712, 0.265, 21.837], [6.222, 8.72, 17.304], [1.318, 6.872, 22.059], [5.823, 8.815, 21.637], [0.321, 2.01, 21.179], [0.118, 5.17, 21.328], [0.86, 8.84, 22.174], [1.04, 1.461, 18.156], [4.806, 4.868, 11.176], [1.056, 7.914, 11.841], [3.239, 5.331, 14.551], [6.876, 6.769, 15.469], [8.601, 7.882, 16.352], [2.089, 0.216, 13.607], [2.557, 10.3, 16.588], [7.628, 10.345, 13.137], [0.712, 8.912, 13.642], [9.243, 8.95, 12.344], [10.339, 9.657, 15.584], [1.151, 7.176, 15.086], [7.767, 4.277, 10.904], [5.566, 5.848, 13.42], [1.047, 1.135, 15.708], [5.773, 0.827, 16.929], [3.948, 5.516, 19.446], [7.87, 10.145, 16.453], [4.608, 9.514, 16.108], [8.002, 1.202, 14.849]]}, "structure_after_r2SCAN": {"cell_angstrom": [10.5, 10.5, 29.0], "elements": "O O O Si O O Si Si O O O O O O Si O O Si Si O O O Si O O Si Si Si Si O O O Si Si O O O O O O O O O Si O Si O O O O O O Si Si Si O Si O Si O Si O O Si O Si Si O O O O O O O Hf Hf O O O Hf O O O Hf O Hf Hf O O O O Hf O Hf O O Hf O Hf O Hf O O Hf O Hf O O O O O O Hf O O O O Hf Hf Hf O O O O O Hf O Hf O O O Hf Hf Hf O O Hf O Hf O O O O O Pr O O Pr O O O Tb Tb O O O O O Tb O Tb Tb Tb O", "tags": "01010100010011000111100111110000001010000111001100110011100000001111001121211112211112222111111121111222212212222111221122211112121121122122112111111111111111111111", "positions_angstrom": [[1.491, 1.993, 8.645], [3.2, 3.616, 10.29], [9.067, 2.102, 5.139], [4.264, 6.522, 13.842], [9.126, 8.83, 7.297], [3.559, 7.18, 12.487], [10.117, 4.784, 8.021], [3.852, 3.66, 6.308], [1.049, 8.034, 7.363], [5.011, 8.486, 9.993], [8.272, 7.332, 5.296], [5.706, 0.946, 7.866], [7.472, 2.004, 9.679], [0.742, 9.984, 8.862], [5.2, 6.271, 6.922], [8.322, 10.027, 5.101], [3.523, 3.583, 7.868], [1.641, 0.644, 9.538], [1.123, 4.215, 12.608], [2.006, 2.857, 12.549], [7.413, 7.938, 10.859], [2.605, 4.09, 5.396], [10.39, 8.672, 8.299], [1.142, 0.728, 11.107], [10.113, 3.925, 11.982], [7.208, 2.77, 11.088], [6.393, 9.163, 10.476], [9.277, 4.902, 10.981], [1.323, 4.971, 5.77], [8.034, 4.657, 5.493], [4.728, 7.453, 5.917], [4.507, 6.543, 8.37], [7.152, 0.854, 8.617], [3.943, 8.838, 6.212], [2.76, 7.23, 9.986], [4.949, 4.838, 6.218], [10.094, 4.844, 9.6], [9.481, 3.463, 7.317], [6.614, 1.457, 5.42], [8.233, 0.871, 7.398], [0.058, 4.29, 5.031], [7.198, 9.893, 9.27], [0.648, 4.457, 14.128], [3.895, 7.89, 9.032], [1.112, 4.947, 7.398], [1.286, 8.006, 5.751], [8.021, 2.132, 12.314], [3.297, 0.964, 9.555], [4.82, 10.1, 5.786], [6.773, 6.34, 7.184], [9.266, 6.369, 11.625], [9.802, 8.01, 9.656], [9.26, 3.594, 5.7], [5.319, 1.043, 6.276], [2.976, 2.609, 9.091], [2.498, 5.352, 17.657], [1.398, 1.351, 12.583], [9.29, 6.03, 7.381], [9.034, 8.709, 5.672], [0.013, 8.662, 5.023], [8.076, 6.075, 6.3], [2.578, 8.879, 5.362], [1.52, 6.485, 5.273], [8.101, 0.973, 5.775], [6.132, 10.186, 11.65], [2.254, 6.975, 11.52], [9.04, 7.901, 11.1], [1.871, 5.399, 11.789], [3.565, 8.89, 7.792], [4.25, 2.17, 5.88], [10.508, 1.47, 13.452], [5.674, 2.98, 11.396], [7.061, 5.59, 23.151], [7.136, 4.452, 19.941], [4.349, 5.827, 23.251], [2.428, 10.209, 18.46], [10.57, 5.656, 16.863], [0.914, 8.751, 18.125], [7.855, 8.404, 19.187], [4.466, 1.924, 23.291], [8.373, 0.475, 23.293], [4.763, 3.678, 18.36], [7.652, 5.619, 17.434], [9.758, 9.033, 19.505], [7.984, 2.512, 18.03], [7.131, 7.517, 22.465], [1.567, 3.783, 21.682], [5.428, 7.54, 23.684], [0.147, 3.707, 23.27], [5.84, 6.955, 19.382], [0.753, 10.496, 19.98], [8.905, 4.079, 16.967], [8.176, 4.408, 15.055], [9.862, 1.787, 19.198], [8.57, 1.523, 20.87], [3.768, 1.328, 18.733], [9.724, 9.298, 23.086], [2.18, 6.716, 20.068], [0.808, 5.534, 18.944], [4.589, 7.539, 15.052], [5.987, 1.959, 18.408], [8.19, 8.275, 23.858], [8.476, 6.4, 21.32], [9.339, 5.327, 22.845], [5.856, 2.174, 21.858], [2.828, 2.977, 18.074], [2.88, 2.334, 22.209], [5.06, 5.614, 21.436], [9.201, 10.554, 18.338], [2.495, 5.24, 22.688], [3.144, 0.216, 23.45], [8.648, 9.231, 21.376], [6.551, 4.096, 21.703], [6.788, 9.269, 14.659], [3.4, 9.809, 21.09], [2.264, 4.012, 19.78], [10.422, 6.987, 23.331], [4.339, 9.154, 22.92], [1.803, 5.129, 15.649], [5.845, 8.969, 19.083], [4.796, 3.874, 23.765], [5.657, 0.235, 23.411], [8.184, 3.514, 22.749], [6.333, 0.417, 19.704], [9.867, 6.958, 19.08], [7.794, 6.332, 19.281], [3.992, 8.965, 18.285], [9.551, 2.019, 22.628], [9.977, 2.706, 15.934], [0.372, 0.569, 23.238], [2.36, 3.19, 16.128], [8.994, 2.817, 14.104], [6.993, 0.334, 21.785], [0.114, 7.894, 16.499], [10.128, 3.853, 18.754], [3.042, 7.567, 23.146], [1.853, 0.438, 21.717], [6.322, 8.712, 17.166], [1.459, 7.045, 21.939], [5.964, 8.988, 21.518], [0.467, 2.186, 21.06], [0.254, 5.334, 21.198], [1.001, 9.014, 22.054], [1.192, 1.612, 18.06], [4.809, 4.929, 11.095], [1.074, 7.94, 11.801], [3.296, 5.364, 14.407], [6.95, 6.829, 15.377], [8.731, 7.948, 16.192], [2.163, 0.304, 13.564], [2.687, 10.413, 16.501], [7.684, 10.408, 13.056], [0.758, 9.034, 13.574], [9.29, 8.986, 12.305], [10.425, 9.767, 15.547], [1.264, 7.297, 15.009], [7.775, 4.326, 10.825], [5.63, 5.874, 13.282], [1.146, 1.253, 15.646], [5.915, 0.857, 16.86], [4.095, 5.692, 19.314], [7.998, 10.176, 16.366], [4.716, 9.571, 15.976], [8.042, 1.27, 14.79]]}, "notes_on_the_results": {"known_limit": "Where our DFT code holds a lanthanide's 4f shell in the core, it uses pslibrary's PAW files with an added f projector. That projector was set by agreement with VASP, so a repeat in VASP isn't wholly independent. "}, "run_times": ["melt and quench of 2 cells with the learned potential PET-MAD, 64 runs (164 atoms): 2,642 to 5,636 s each on 4 vCPUs (AMD EPYC, Intel Xeon).", "r²SCAN relaxation in our DFT code, 128 runs (164 atoms): 145 to 1,518 s each on 16 vCPUs (AMD EPYC, Intel Xeon).", "HSE06 single point in our DFT code, 4 runs (164 atoms): 459 to 726 s each on 16 vCPUs (AMD EPYC)."]}